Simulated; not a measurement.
{"formula": "C18H6Mg3O12", "space_group": "R-3", "property": "dielectric response", "method": {"name": "r²SCAN perturbation theory for the field, and r²SCAN+rVV10 finite displacements for the vibrations, at 0 K", "program": "dft"}, "notes": ["Harmonic stretches of bonds to H lie several per cent above the real ones.", "Any group that turns in the real crystal, and would add to the static permittivity, is held here in one orientation.", "The indices and the reflectance, at normal incidence, hold well below the gap and above the vibrations, and the polarisability is by Clausius and Mossotti's relation. A single permittivity is a mean over directions, and the single index and the reflectance follow from the mean electronic permittivity. The principal indices are listed lowest first, and the birefringence is their spread.", "Tensors have x along a and y in the plane of a and b, and a Born tensor is that of the atom at its site's listed position, with a row for each direction of the field. An element's sites are numbered in the structure's order.", "The listed frequencies are harmonic, at Γ and transverse, with each degenerate set given once. Stability away from Γ wasn't calculated.", "The remaining notes are on the crystal's structure and ground state.", "The gap in r²SCAN+rVV10 is typically 20 to 30% too narrow, by our tests."], "values": {"static_permittivity": 5.29, "electronic_permittivity": 3.09, "ionic_permittivity": 2.2, "refractive_index": 1.76, "principal_refractive_indices": [1.504, 1.872, 1.872], "birefringence": 0.367, "reflectance_below_the_gap": 0.075, "electronic_polarisability_Å3_per_formula_unit": 36.4, "static_permittivity_tensor": [[6.11, 0, 0], [0, 6.11, 0], [0, 0, 3.65]], "electronic_permittivity_tensor": [[3.5, 0, 0], [0, 3.5, 0], [0, 0, 2.26]], "born_charges_e": [{"site": "Mg1", "mean": 2.67, "tensor": [[2.81, -0.25, 0], [0.25, 2.81, 0], [0, 0, 2.4]]}, {"site": "Mg2", "mean": 2.64, "tensor": [[2.87, 0.05, 0], [-0.05, 2.87, 0], [0, 0, 2.18]]}, {"site": "H", "mean": 0.18, "tensor": [[0.18, -0.01, 0.03], [0.01, 0.16, -0.03], [-0.02, 0.01, 0.19]]}, {"site": "C1", "mean": 0.08, "tensor": [[0.19, 0.18, -0.08], [0.13, 0.09, -0.05], [0.04, -0.02, -0.04]]}, {"site": "C2", "mean": -0.44, "tensor": [[-0.51, 0.14, 0], [0.16, -0.74, 0], [-0.02, 0.03, -0.07]]}, {"site": "C3", "mean": 2.03, "tensor": [[3.0, -0.23, -0.28], [-0.12, 2.42, -0.57], [-0.2, -0.59, 0.68]]}, {"site": "O1", "mean": -1.5, "tensor": [[-1.24, 0.39, 0.29], [0.4, -2.33, -0.56], [0.25, -0.46, -0.91]]}, {"site": "O2", "mean": -1.68, "tensor": [[-1.92, 0.95, 0.02], [0.81, -2.15, 0.18], [-0.12, 0.26, -0.97]]}], "infrared_active_frequencies_cm-1": [115, 121, 184, 191, 219, 220, 253, 295, 303, 332, 348, 383, 410, 440, 470, 574, 630, 710, 715, 770, 815, 824, 960, 977, 997, 1012, 1138, 1244, 1272, 1379, 1386, 1447, 1456, 1609, 1635, 1696, 3165, 3166], "permittivity_that_each_adds": [0.02, 0.26, 0.04, 0.09, 0.01, 0.04, 0.01, 0.01, 0.12, 0.93, 0.01, 0.16, 0.01, 0.0, 0.07, 0.06, 0.0, 0.0, 0.04, 0.03, 0.01, 0.0, 0.0, 0.0, 0.0, 0.0, 0.01, 0.0, 0.0, 0.14, 0.0, 0.0, 0.02, 0.03, 0.07, 0.01, 0.0, 0.0], "other_optical_frequencies_cm-1": [102, 133, 155, 166, 192, 194, 205, 256, 264, 301, 314, 360, 385, 421, 469, 570, 627, 702, 722, 789, 814, 825, 961, 971, 998, 1012, 1139, 1248, 1272, 1372, 1381, 1456, 1476, 1602, 1632, 1658, 3165, 3166], "highest_polar_longitudinal_frequency_cm-1": 3166}, "structure": {"cell": {"a": 8.488, "c": 17.841}, "sites": [["Mg", "3a", 0, 0, 0], ["Mg", "6c", 0, 0, 0.1619], ["H", "18f", 0.0038, 0.2934, 0.41], ["C", "18f", 0.0017, 0.1649, 0.4059], ["C", "18f", 0.0022, 0.1653, 0.5938], ["C", "18f", 0.0021, 0.3294, 0.9123], ["O", "18f", 0.0024, 0.2, 0.2197], ["O", "18f", 0.0034, 0.1815, 0.9233]], "relaxed_in": "r²SCAN+rVV10", "starting_structure": "a measured one from the Crystallography Open Database"}, "ground_state": {"method": "r²SCAN+rVV10", "program": "dft", "energy_above_hull_meV_per_atom": 174, "magnetic_order": "none"}, "notes_on_the_results": {"notes": ["Of the 2.20 that the ions add to the mean permittivity, 0.93 comes from the vibration at 332 cm⁻¹ (kinetic energy 70% Mg and 21% O) and 0.26 from that at 121 cm⁻¹ (82% O and 13% C). The polar vibrations' mean frequency, weighted by what each adds and taken over inverse squares, is 253 cm⁻¹.", "The lowest optical vibration's kinetic energy is 51% O and 47% C, and the highest one's 92% H.", "The structure's symmetry forbids piezoelectricity.", "The remaining notes are on the crystal's structure and ground state.", "The crystal's relaxation began in space group P-1 with 39 atoms in the primitive cell, and ended within 0.03 Å of the higher symmetry of space group R-3."], "on_the_method": {"known_error": "In our tests against measurements, in r²SCAN, electronic permittivities of main-group and closed-shell compounds were typically 4% too high (65 crystals), and static ones under 20 were 4% off (85, mostly measured at room temperature), but no tested crystal was molecular or hydrogen-bonded."}}, "run_times": {"this_property": ["r²SCAN+rVV10 finite-difference Γ-point phonons with their ground state (39 atoms, 3×3×3 k-mesh): 14 min on 16 vCPUs (Intel Xeon).", "r²SCAN DFPT permittivity and Born charges with their ground state (39 atoms, 3×3×3 k-mesh, further k-points of its own for the field's response): 17 s on 16 vCPUs (AMD EPYC).", "Together these used 3.9 vCPU-hours."]}}